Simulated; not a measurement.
{"formula": "Bi2Ti2O7", "space_group": "Fd-3m", "property": "infrared spectrum", "method": {"name": "r²SCAN, from the harmonic vibrations at Γ and the Born charges", "program": "dft", "known_error": "In our tests of r²SCAN on 200 measured infrared and Raman lines of 41 crystals, half of the frequencies were within 1.6% and nine in ten within 7%, soft ones worst, but no intensity was compared with a measurement."}, "notes": ["By symmetry, the optical modes are A1g + Eg + 4T2g, seen in Raman spectra alone; 7T1u, seen in infrared spectra alone; and 3A2u + 3Eu + 2T1g + 4T2u, seen in neither.", "Only a few kinds of bond are examined in naming a mode's motion, so it may also stretch others.", "The lines are at their harmonic, transverse frequencies, and a negative one is imaginary. Stability away from Γ wasn't calculated. Intensities are areas, averaged over directions and for a mole of the formula as it's written. A relative one has the largest as 100, and is null where symmetry forbids the line. Only the main shares of the kinetic energy are given.", "The values leave out spin–orbit coupling.", "The remaining notes are on the crystal's structure and ground state.", "With spin–orbit coupling a gap in r²SCAN is usually too narrow, so it needn't be nearer the real one than the gap without."], "caution": "Some of these results are doubtful; see the notes after them.", "values": {"infrared_active_lines": 7, "strongest_line_cm-1": null, "as_calculated_for_the_unstable_structure": {"strongest_line_cm-1": null, "its_intensity_km_per_mol": null, "total_intensity_km_per_mol": 23653, "highest_polar_longitudinal_frequency_cm-1": 643, "lines": [{"frequency_cm-1": -131, "symmetry": "T1u", "relative_intensity": 100, "raman_active": false, "kinetic_energy": "O 72%, Bi 27%"}, {"frequency_cm-1": -118, "symmetry": "Eu", "relative_intensity": null, "raman_active": false, "kinetic_energy": "Bi 57%, O 42%"}, {"frequency_cm-1": -90, "symmetry": "T2u", "relative_intensity": null, "raman_active": false, "kinetic_energy": "Bi 89%"}, {"frequency_cm-1": 53, "symmetry": "T1u", "relative_intensity": 45, "raman_active": false, "kinetic_energy": "Ti 86%", "motion": "stretches Ti–O"}, {"frequency_cm-1": 56, "symmetry": "T2u", "relative_intensity": null, "raman_active": false, "kinetic_energy": "Ti 99%", "motion": "stretches Ti–O"}, {"frequency_cm-1": 101, "symmetry": "T1u", "relative_intensity": 7, "raman_active": false, "kinetic_energy": "Bi 72%, O 24%"}, {"frequency_cm-1": 115, "symmetry": "Eu", "relative_intensity": null, "raman_active": false, "kinetic_energy": "O 54%, Bi 36%"}, {"frequency_cm-1": 184, "symmetry": "T2u", "relative_intensity": null, "raman_active": false, "kinetic_energy": "O 90%"}, {"frequency_cm-1": 213, "symmetry": "A2u", "relative_intensity": null, "raman_active": false, "kinetic_energy": "Bi 83%"}, {"frequency_cm-1": 216, "symmetry": "T1u", "relative_intensity": 28, "raman_active": false, "kinetic_energy": "O 87%"}, {"frequency_cm-1": 236, "symmetry": "T1u", "relative_intensity": 10, "raman_active": false, "kinetic_energy": "O 89%"}, {"frequency_cm-1": 239, "symmetry": "T1g", "relative_intensity": null, "raman_active": false, "kinetic_energy": "O 100%"}, {"frequency_cm-1": 274, "symmetry": "T2g", "relative_intensity": null, "raman_active": true, "kinetic_energy": "O 100%"}, {"frequency_cm-1": 294, "symmetry": "Eg", "relative_intensity": null, "raman_active": true, "kinetic_energy": "O 100%"}, {"frequency_cm-1": 300, "symmetry": "A2u", "relative_intensity": null, "raman_active": false, "kinetic_energy": "O 49%, Ti 33%, Bi 17%", "motion": "stretches Ti–O"}, {"frequency_cm-1": 338, "symmetry": "T1u", "relative_intensity": 29, "raman_active": false, "kinetic_energy": "Ti 58%, O 41%", "motion": "stretches Ti–O"}, {"frequency_cm-1": 396, "symmetry": "Eu", "relative_intensity": null, "raman_active": false, "kinetic_energy": "Ti 89%", "motion": "stretches Ti–O"}, {"frequency_cm-1": 409, "symmetry": "A2u", "relative_intensity": null, "raman_active": false, "kinetic_energy": "Ti 62%, O 38%"}, {"frequency_cm-1": 419, "symmetry": "T2g", "relative_intensity": null, "raman_active": true, "kinetic_energy": "O 100%"}, {"frequency_cm-1": 460, "symmetry": "T1u", "relative_intensity": 0, "raman_active": false, "kinetic_energy": "O 66%, Ti 31%", "motion": "stretches Ti–O"}, {"frequency_cm-1": 473, "symmetry": "A1g", "relative_intensity": null, "raman_active": true, "kinetic_energy": "O 100%"}, {"frequency_cm-1": 497, "symmetry": "T1g", "relative_intensity": null, "raman_active": false, "kinetic_energy": "O 100%", "motion": "stretches Ti–O"}, {"frequency_cm-1": 517, "symmetry": "T2u", "relative_intensity": null, "raman_active": false, "kinetic_energy": "O 100%", "motion": "stretches Ti–O"}, {"frequency_cm-1": 532, "symmetry": "T2g", "relative_intensity": null, "raman_active": true, "kinetic_energy": "O 100%"}, {"frequency_cm-1": 741, "symmetry": "T2g", "relative_intensity": null, "raman_active": true, "kinetic_energy": "O 100%", "motion": "stretches Ti–O"}]}}, "structure": {"origin_choice": 2, "cell": {"a": 10.322}, "sites": [["Bi", "16c", 0, 0, 0], ["Ti", "16d", 0.5, 0.5, 0.5], ["O", "8a", 0.125, 0.125, 0.125], ["O", "48f", 0.4264, 0.125, 0.125]], "relaxed_in": "r²SCAN", "starting_structure": "a calculated one from the Materials Project"}, "ground_state": {"method": "r²SCAN", "program": "dft", "energy_above_hull_meV_per_atom": 56, "magnetic_order": "none"}, "notes_on_the_results": {"notes": ["The mode at 131i cm⁻¹ would give the strongest line if its frequency were real. No line or strength counts as a value, since the structure is unstable.", "The Born charges, as means over directions and each element's atoms, are 5.17 for Bi, 7.01 for Ti and −3.48 for O. A line's dipole needn't follow from the mean Born charges, since their principal values run from −4.99 to −2.43 for O.", "An imaginary frequency means that in r²SCAN the crystal would distort along that vibration. Moving the atoms along the vibration at 131i cm⁻¹ would lower the space group to I4_1md, R3m or Ima2, or further, depending on how its components are combined.", "The remaining notes are on the crystal's structure and ground state.", "Another structure of this formula, one from the Materials Project in space group Pna2_1, lies 38 meV per atom below the crystal.", "Without spin–orbit coupling, a wide gap in r²SCAN of an oxide of Bi is typically within about 10% of the measured edge of absorption."]}, "run_times": {"this_property": ["r²SCAN DFPT Γ-point phonons, permittivity and Born charges with their ground state (22 atoms, 4×4×4 k-mesh, further k-points of its own for the field's response): 1.7 min on 4 vCPUs (Intel Xeon 6975P-C)."]}}